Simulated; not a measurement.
{"material": "amorphous Hf₀.₆La₀.₄O₁.₈ on 4H-SiC", "family": "amorphous insulators on GaN and silicon carbide", "design": {"channel": "4H-SiC", "host": "Hf", "guest": "La", "share": 0.4, "nitrogen": 0}, "what": "one periodic stack of amorphous Hf₀.₆La₀.₄O₁.₈ and 4H-SiC(0001), with two interfaces", "formula": "Hf18La12C120H24O66Si120", "method": "Quenched from the melt with the learned potential PET-MAD, and partly relaxed in r²SCAN with the channel's inner planes held. The barriers use this stack's line-up, HSE06 edges for the channel, and dielectric-dependent PBE0 edges for the vibrating glass. The channel is two mirrored halves, whose backs are capped with hydrogen and face each other across a gap.", "check_against_measurements": {"summary": "Barriers for holes were compared with 18 photoemission values from three groups, mostly of simple oxides on GaN. A change of insulator within one group's values was 0.63 eV off, against 1.03 eV for predicting no change, but among the metal oxides alone it was hardly better than predicting no change. Barriers for electrons failed the same check (1.6 eV off, no better than no change), and oxynitrides, the interface's own dipole and the other properties are unchecked.", "properties": {"barrier for holes": {"bar": "missed, with an error in a change of 0.63 eV, where 0.5 was allowed and predicting no change gives 1.03", "least_change_taken_as_resolved": "0.65 eV"}}, "failed": {"barrier for electrons": "an error in a change of 1.63 eV, against a bar of 0.50 and 1.60 for predicting no change"}}, "known_limit": "Against 12 measured cases on GaN and SiC, ten of this method's conduction edges were within about 0.8 eV, as often high as low. MgO's was about 3 eV too low, and that of an oxide of Al and Ti 1.5 eV too high. So a change in the barrier for electrons between insulators was no better than predicting none.", "caveats": ["By our own rule, a cell is partly crystallised if its cations' strongest Bragg peak is over half a perfect crystal's. Glassy ones have 0.15 to 0.4 of it, and some lie between.", "The hybrid's gaps of these glasses can miss those of real films by about 2 eV either way. Silica's is 9.9 eV against a measured 8.9 (Afanas'ev and Stesmans, 2000), and MgO's barriers on GaN are 2.3 eV for holes and 0.1 for electrons, against a measured 1.2 and 2.8 (Supardan and colleagues, 2019)."], "against_photoemission": "This very pair wasn't compared. In the check's HfO₂ on 4H-SiC, the insulator's conduction edge over the channel's valence edge is 0.23 eV above one group's measured value, and the barrier for holes is 0.57 eV above one group's measured value. This design may miss by another amount.", "quench_ps": 13.8, "partly_crystallised": false, "strongest_bragg_peak_of_the_cations": 0.312, "barriers_ev": {"electrons": 0.266, "holes": 2.432}, "r2scan_gap_at_one_k_point_ev": 2.359, "largest_force_left_ev_angstrom": 0.076, "structure_from_learned_potential": {"lattice_angstrom": [[9.228, 5.328, 0.0], [-9.228, 5.328, 0.0], [0.0, 0.0, 43.507]], "sites_fractional": [["Si", 0.9952, 0.4967, 0.6305], ["Si", 0.1597, 0.8294, 0.6309], ["Si", 0.9936, 0.9996, 0.6288], ["Si", 0.1632, 0.3346, 0.6295], ["Si", 0.3278, 0.6643, 0.6295], ["Si", 0.3221, 0.1616, 0.6282], ["Si", 0.4946, 0.494, 0.6303], ["Si", 0.6596, 0.8311, 0.6333], ["Si", 0.4894, 0.9992, 0.6301], ["Si", 0.6617, 0.3299, 0.627], ["Si", 0.827, 0.6645, 0.6289], ["Si", 0.8236, 0.1626, 0.6309], ["C", 0.1606, 0.664, 0.6158], ["C", 0.3238, 0.9961, 0.6151], ["C", 0.1598, 0.1662, 0.6146], ["C", 0.3312, 0.4985, 0.6153], ["C", 0.4962, 0.8337, 0.6167], ["C", 0.4931, 0.3287, 0.6149], ["C", 0.6598, 0.6649, 0.6168], ["C", 0.8251, 0.9959, 0.6163], ["C", 0.6592, 0.1628, 0.6148], ["C", 0.8296, 0.4989, 0.615], ["C", 0.9946, 0.8315, 0.6159], ["C", 0.9941, 0.3303, 0.6163], ["Si", 0.1656, 0.6663, 0.5723], ["Si", 0.3317, 0.999, 0.5719], ["Si", 0.1654, 0.1667, 0.5716], ["Si", 0.3332, 0.4997, 0.572], ["Si", 0.5001, 0.8338, 0.5727], ["Si", 0.4986, 0.3326, 0.5716], ["Si", 0.6652, 0.6669, 0.5726], ["Si", 0.8312, 0.9989, 0.5726], ["Si", 0.6654, 0.1655, 0.5718], ["Si", 0.8333, 0.5001, 0.5717], ["Si", 0.9993, 0.833, 0.5721], ["Si", 0.9989, 0.3327, 0.5725], ["C", 0.1667, 0.5, 0.5577], ["C", 0.3333, 0.8333, 0.5577], ["C", 0.1667, 1.0, 0.5577], ["C", 0.3333, 0.3333, 0.5577], ["C", 0.5, 0.6667, 0.5577], ["C", 0.5, 0.1667, 0.5577], ["C", 0.6667, 0.5, 0.5577], ["C", 0.8333, 0.8333, 0.5577], ["C", 0.6667, 1.0, 0.5577], ["C", 0.8333, 0.3333, 0.5577], ["C", 0.0, 0.6667, 0.5577], ["C", 0.0, 0.1667, 0.5577], ["Si", 0.1667, 0.5, 0.5141], ["Si", 0.3333, 0.8333, 0.5141], ["Si", 0.1667, 1.0, 0.5141], ["Si", 0.3333, 0.3333, 0.5141], ["Si", 0.5, 0.6667, 0.5141], ["Si", 0.5, 0.1667, 0.5141], ["Si", 0.6667, 0.5, 0.5141], ["Si", 0.8333, 0.8333, 0.5141], ["Si", 0.6667, 1.0, 0.5141], ["Si", 0.8333, 0.3333, 0.5141], ["Si", 0.0, 0.6667, 0.5141], ["Si", 0.0, 0.1667, 0.5141], ["C", 0.1667, 0.6667, 0.4996], ["C", 0.3333, 0.0, 0.4996], ["C", 0.1667, 0.1667, 0.4996], ["C", 0.3333, 0.5, 0.4996], ["C", 0.5, 0.8333, 0.4996], ["C", 0.5, 0.3333, 0.4996], ["C", 0.6667, 0.6667, 0.4996], ["C", 0.8333, 0.0, 0.4996], ["C", 0.6667, 0.1667, 0.4996], ["C", 0.8333, 0.5, 0.4996], ["C", 0.0, 0.8333, 0.4996], ["C", 0.0, 0.3333, 0.4996], ["Si", 0.1667, 0.6667, 0.4563], ["Si", 0.3333, 0.0, 0.4563], ["Si", 0.1667, 0.1667, 0.4563], ["Si", 0.3333, 0.5, 0.4563], ["Si", 0.5, 0.8333, 0.4563], ["Si", 0.5, 0.3333, 0.4563], ["Si", 0.6667, 0.6667, 0.4563], ["Si", 0.8333, 0.0, 0.4563], ["Si", 0.6667, 0.1667, 0.4563], ["Si", 0.8333, 0.5, 0.4563], ["Si", 0.0, 0.8333, 0.4563], ["Si", 0.0, 0.3333, 0.4563], ["C", 1.0, 0.5, 0.4419], ["C", 0.1667, 0.8333, 0.4419], ["C", 0.0, 0.0, 0.4419], ["C", 0.1667, 0.3333, 0.4419], ["C", 0.3333, 0.6667, 0.4419], ["C", 0.3333, 0.1667, 0.4419], ["C", 0.5, 0.5, 0.4419], ["C", 0.6667, 0.8333, 0.4419], ["C", 0.5, 1.0, 0.4419], ["C", 0.6667, 0.3333, 0.4419], ["C", 0.8333, 0.6667, 0.4419], ["C", 0.8333, 0.1667, 0.4419], ["Si", 1.0, 0.5, 0.3984], ["Si", 0.1667, 0.8333, 0.3984], ["Si", 0.0, 0.0, 0.3984], ["Si", 0.1667, 0.3333, 0.3984], ["Si", 0.3333, 0.6667, 0.3984], ["Si", 0.3333, 0.1667, 0.3984], ["Si", 0.5, 0.5, 0.3984], ["Si", 0.6667, 0.8333, 0.3984], ["Si", 0.5, 1.0, 0.3984], ["Si", 0.6667, 0.3333, 0.3984], ["Si", 0.8333, 0.6667, 0.3984], ["Si", 0.8333, 0.1667, 0.3984], ["C", 0.1667, 0.6667, 0.3839], ["C", 0.3333, 0.0, 0.3839], ["C", 0.1667, 0.1667, 0.3839], ["C", 0.3333, 0.5, 0.3839], ["C", 0.5, 0.8333, 0.3839], ["C", 0.5, 0.3333, 0.3839], ["C", 0.6667, 0.6667, 0.3839], ["C", 0.8333, 0.0, 0.3839], ["C", 0.6667, 0.1667, 0.3839], ["C", 0.8333, 0.5, 0.3839], ["C", 0.0, 0.8333, 0.3839], ["C", 0.0, 0.3333, 0.3839], ["H", 0.1667, 0.6667, 0.3593], ["H", 0.3333, 0.0, 0.3593], ["H", 0.1667, 0.1667, 0.3593], ["H", 0.3333, 0.5, 0.3593], ["H", 0.5, 0.8333, 0.3593], ["H", 0.5, 0.3333, 0.3593], ["H", 0.6667, 0.6667, 0.3593], ["H", 0.8333, 0.0, 0.3593], ["H", 0.6667, 0.1667, 0.3593], ["H", 0.8333, 0.5, 0.3593], ["H", 0.0, 0.8333, 0.3593], ["H", 0.0, 0.3333, 0.3593], ["Si", 0.0004, 0.5011, 0.0002], ["Si", 0.1644, 0.8293, 0.0003], ["Si", 0.0071, 0.0025, 0.9998], ["Si", 0.1735, 0.3335, 0.9996], ["Si", 0.3273, 0.6617, 0.9993], ["Si", 0.3325, 0.1629, 0.0015], ["Si", 0.5031, 0.5101, 0.0004], ["Si", 0.6627, 0.8346, 0.998], ["Si", 0.5045, 0.0067, 0.9992], ["Si", 0.6693, 0.3405, 0.9994], ["Si", 0.8315, 0.6755, 0.0009], ["Si", 0.8372, 0.1711, 0.9975], ["C", 0.1651, 0.6655, 0.0149], ["C", 0.3341, 0.9976, 0.0144], ["C", 0.169, 0.1672, 0.0152], ["C", 0.3337, 0.5013, 0.015], ["C", 0.4971, 0.8346, 0.0128], ["C", 0.4999, 0.336, 0.0133], ["C", 0.6667, 0.6736, 0.0154], ["C", 0.835, 0.002, 0.0118], ["C", 0.6713, 0.1724, 0.0134], ["C", 0.8343, 0.5056, 0.0139], ["C", 0.0022, 0.836, 0.0151], ["C", 0.003, 0.334, 0.0132], ["Si", 0.1664, 0.6664, 0.058], ["Si", 0.3335, 0.9991, 0.0579], ["Si", 0.1669, 0.1668, 0.0582], ["Si", 0.3332, 0.5003, 0.058], ["Si", 0.4994, 0.8333, 0.0571], ["Si", 0.5001, 0.3339, 0.0575], ["Si", 0.6665, 0.6683, 0.0582], ["Si", 0.8335, 0.0003, 0.0568], ["Si", 0.6679, 0.1677, 0.0574], ["Si", 0.8334, 0.5009, 0.0576], ["Si", 0.0004, 0.8339, 0.0581], ["Si", 0.0004, 0.3331, 0.0573], ["C", 0.1667, 0.5, 0.0722], ["C", 0.3333, 0.8333, 0.0722], ["C", 0.1667, 1.0, 0.0722], ["C", 0.3333, 0.3333, 0.0722], ["C", 0.5, 0.6667, 0.0722], ["C", 0.5, 0.1667, 0.0722], ["C", 0.6667, 0.5, 0.0722], ["C", 0.8333, 0.8333, 0.0722], ["C", 0.6667, 1.0, 0.0722], ["C", 0.8333, 0.3333, 0.0722], ["C", 0.0, 0.6667, 0.0722], ["C", 0.0, 0.1667, 0.0722], ["Si", 0.1667, 0.5, 0.1157], ["Si", 0.3333, 0.8333, 0.1157], ["Si", 0.1667, 1.0, 0.1157], ["Si", 0.3333, 0.3333, 0.1157], ["Si", 0.5, 0.6667, 0.1157], ["Si", 0.5, 0.1667, 0.1157], ["Si", 0.6667, 0.5, 0.1157], ["Si", 0.8333, 0.8333, 0.1157], ["Si", 0.6667, 1.0, 0.1157], ["Si", 0.8333, 0.3333, 0.1157], ["Si", 0.0, 0.6667, 0.1157], ["Si", 0.0, 0.1667, 0.1157], ["C", 0.1667, 0.6667, 0.1302], ["C", 0.3333, 0.0, 0.1302], ["C", 0.1667, 0.1667, 0.1302], ["C", 0.3333, 0.5, 0.1302], ["C", 0.5, 0.8333, 0.1302], ["C", 0.5, 0.3333, 0.1302], ["C", 0.6667, 0.6667, 0.1302], ["C", 0.8333, 0.0, 0.1302], ["C", 0.6667, 0.1667, 0.1302], ["C", 0.8333, 0.5, 0.1302], ["C", 0.0, 0.8333, 0.1302], ["C", 0.0, 0.3333, 0.1302], ["Si", 0.1667, 0.6667, 0.1736], ["Si", 0.3333, 0.0, 0.1736], ["Si", 0.1667, 0.1667, 0.1736], ["Si", 0.3333, 0.5, 0.1736], ["Si", 0.5, 0.8333, 0.1736], ["Si", 0.5, 0.3333, 0.1736], ["Si", 0.6667, 0.6667, 0.1736], ["Si", 0.8333, 0.0, 0.1736], ["Si", 0.6667, 0.1667, 0.1736], ["Si", 0.8333, 0.5, 0.1736], ["Si", 0.0, 0.8333, 0.1736], ["Si", 0.0, 0.3333, 0.1736], ["C", 1.0, 0.5, 0.188], ["C", 0.1667, 0.8333, 0.188], ["C", 0.0, 0.0, 0.188], ["C", 0.1667, 0.3333, 0.188], ["C", 0.3333, 0.6667, 0.188], ["C", 0.3333, 0.1667, 0.188], ["C", 0.5, 0.5, 0.188], ["C", 0.6667, 0.8333, 0.188], ["C", 0.5, 1.0, 0.188], ["C", 0.6667, 0.3333, 0.188], ["C", 0.8333, 0.6667, 0.188], ["C", 0.8333, 0.1667, 0.188], ["Si", 1.0, 0.5, 0.2315], ["Si", 0.1667, 0.8333, 0.2315], ["Si", 0.0, 0.0, 0.2315], ["Si", 0.1667, 0.3333, 0.2315], ["Si", 0.3333, 0.6667, 0.2315], ["Si", 0.3333, 0.1667, 0.2315], ["Si", 0.5, 0.5, 0.2315], ["Si", 0.6667, 0.8333, 0.2315], ["Si", 0.5, 1.0, 0.2315], ["Si", 0.6667, 0.3333, 0.2315], ["Si", 0.8333, 0.6667, 0.2315], ["Si", 0.8333, 0.1667, 0.2315], ["C", 0.1667, 0.6667, 0.246], ["C", 0.3333, 0.0, 0.246], ["C", 0.1667, 0.1667, 0.246], ["C", 0.3333, 0.5, 0.246], ["C", 0.5, 0.8333, 0.246], ["C", 0.5, 0.3333, 0.246], ["C", 0.6667, 0.6667, 0.246], ["C", 0.8333, 0.0, 0.246], ["C", 0.6667, 0.1667, 0.246], ["C", 0.8333, 0.5, 0.246], ["C", 0.0, 0.8333, 0.246], ["C", 0.0, 0.3333, 0.246], ["H", 0.1667, 0.6667, 0.2706], ["H", 0.3333, 0.0, 0.2706], ["H", 0.1667, 0.1667, 0.2706], ["H", 0.3333, 0.5, 0.2706], ["H", 0.5, 0.8333, 0.2706], ["H", 0.5, 0.3333, 0.2706], ["H", 0.6667, 0.6667, 0.2706], ["H", 0.8333, 0.0, 0.2706], ["H", 0.6667, 0.1667, 0.2706], ["H", 0.8333, 0.5, 0.2706], ["H", 0.0, 0.8333, 0.2706], ["H", 0.0, 0.3333, 0.2706], ["La", 0.5533, 0.618, 0.8735], ["O", 0.9515, 0.1339, 0.719], ["O", 0.0626, 0.2093, 0.7877], ["O", 0.0819, 0.5641, 0.8849], ["La", 0.3994, 0.583, 0.704], ["O", 0.3182, 0.936, 0.908], ["Hf", 0.6714, 0.1971, 0.9308], ["O", 0.1995, 0.4357, 0.8398], ["O", 0.8387, 0.177, 0.9586], ["Hf", 0.5402, 0.3983, 0.8126], ["O", 0.3078, 0.4272, 0.8971], ["O", 0.3092, 0.1617, 0.6663], ["O", 0.3268, 0.3048, 0.7195], ["O", 0.9161, 0.6599, 0.7249], ["O", 0.6657, 0.044, 0.7673], ["O", 0.5829, 0.6003, 0.8245], ["La", 0.6108, 0.8162, 0.799], ["Hf", 0.8331, 0.5096, 0.6926], ["O", 0.4834, 0.6985, 0.7549], ["Hf", 0.0089, 0.9932, 0.8033], ["O", 0.8261, 0.6948, 0.9638], ["O", 0.6738, 0.349, 0.9613], ["O", 0.8305, 0.0104, 0.8178], ["O", 0.391, 0.8188, 0.7178], ["Hf", 0.6899, 0.2144, 0.8029], ["O", 0.4309, 0.1143, 0.7219], ["O", 0.3523, 0.7544, 0.8084], ["O", 0.4142, 0.7242, 0.8739], ["Hf", 0.3481, 0.178, 0.7605], ["La", 0.9082, 0.606, 0.9299], ["O", 0.1872, 0.8099, 0.7492], ["O", 0.0839, 0.0379, 0.8475], ["O", 0.5119, 0.5304, 0.9637], ["O", 0.3895, 0.2993, 0.8479], ["O", 0.1361, 0.0042, 0.718], ["O", 0.0248, 0.5507, 0.8243], ["Hf", 0.868, 0.4396, 0.861], ["Hf", 0.2305, 0.6629, 0.8504], ["O", 0.7988, 0.1508, 0.6676], ["Hf", 0.002, 0.8204, 0.8608], ["O", 0.5368, 0.2303, 0.9058], ["Hf", 0.4899, 0.2982, 0.694], ["La", 0.4235, 0.0898, 0.8634], ["O", 0.7288, 0.4373, 0.7922], ["O", 0.8609, 0.9182, 0.7641], ["O", 0.7534, 0.8632, 0.8747], ["La", 0.9457, 0.6256, 0.7777], ["O", 0.0284, 0.0052, 0.9621], ["Hf", 0.0637, 0.3901, 0.8041], ["Hf", 0.7866, 0.0655, 0.8601], ["O", 0.1561, 0.8281, 0.6686], ["La", 0.6312, 0.0152, 0.7025], ["O", 0.1884, 0.3268, 0.9623], ["Hf", 0.8803, 0.1215, 0.7613], ["Hf", 0.3107, 0.7286, 0.7634], ["La", 0.8465, 0.9626, 0.928], ["O", 0.6523, 0.8408, 0.9599], ["Hf", 0.2656, 0.9097, 0.7076], ["O", 0.3077, 0.6455, 0.962], ["O", 0.3237, 0.1418, 0.9636], ["O", 0.3246, 0.6556, 0.6664], ["O", 0.1713, 0.3371, 0.6674], ["O", 0.9808, 0.4919, 0.6682], ["O", 0.6567, 0.828, 0.6721], ["O", 0.9984, 0.0087, 0.6666], ["O", 0.4721, 0.0061, 0.6676], ["O", 0.8774, 0.3055, 0.7758], ["La", 0.0832, 0.3956, 0.9256], ["O", 0.4881, 0.1779, 0.7928], ["O", 0.1474, 0.5308, 0.768], ["O", 0.0021, 0.8532, 0.9076], ["O", 0.9828, 0.1844, 0.8857], ["O", 0.8359, 0.3564, 0.9043], ["O", 0.6696, 0.0423, 0.9018], ["O", 0.8224, 0.6594, 0.6674], ["O", 0.6562, 0.3173, 0.8439], ["La", 0.4245, 0.3448, 0.9327], ["O", 0.8772, 0.274, 0.8357], ["O", 0.6588, 0.4067, 0.7204], ["O", 0.6618, 0.3358, 0.6651], ["O", 0.932, 0.7852, 0.8158], ["O", 0.6097, 0.0438, 0.8352], ["O", 0.5207, 0.0275, 0.9612], ["O", 0.2315, 0.1448, 0.9014], ["O", 0.9989, 0.4995, 0.9624], ["Hf", 0.1966, 0.258, 0.8676], ["O", 0.4949, 0.4761, 0.6686], ["O", 0.1855, 0.033, 0.7825], ["La", 0.4324, 0.8199, 0.9279], ["La", 0.882, 0.8463, 0.7094], ["O", 0.1545, 0.82, 0.9624], ["O", 0.8393, 0.6102, 0.8719], ["Hf", 0.1897, 0.983, 0.9324], ["Hf", 0.1362, 0.1743, 0.6956], ["O", 0.4056, 0.3659, 0.7791], ["O", 0.1874, 0.8298, 0.8525]]}, "structure_after_r2scan": {"lattice_angstrom": [[9.228, 5.328, 0.0], [-9.228, 5.328, 0.0], [0.0, 0.0, 43.507]], "sites_fractional": [["Si", 0.9971, 0.4967, 0.6305], ["Si", 0.162, 0.8292, 0.6308], ["Si", 0.9963, 0.9998, 0.629], ["Si", 0.1648, 0.3339, 0.6296], ["Si", 0.3287, 0.6639, 0.6299], ["Si", 0.325, 0.1616, 0.6283], ["Si", 0.4969, 0.4942, 0.63], ["Si", 0.6615, 0.8313, 0.6334], ["Si", 0.4912, 0.9986, 0.6302], ["Si", 0.6643, 0.3301, 0.6272], ["Si", 0.829, 0.6651, 0.629], ["Si", 0.8267, 0.1633, 0.6307], ["C", 0.1624, 0.6638, 0.6158], ["C", 0.3261, 0.9961, 0.6152], ["C", 0.1622, 0.166, 0.6146], ["C", 0.3326, 0.4986, 0.6155], ["C", 0.4974, 0.8331, 0.617], ["C", 0.4955, 0.3288, 0.615], ["C", 0.662, 0.6652, 0.6168], ["C", 0.8275, 0.9961, 0.6165], ["C", 0.6613, 0.1628, 0.615], ["C", 0.8313, 0.4994, 0.615], ["C", 0.9965, 0.8316, 0.616], ["C", 0.9961, 0.3306, 0.6161], ["Si", 0.1658, 0.6661, 0.5724], ["Si", 0.332, 0.9989, 0.5719], ["Si", 0.1657, 0.1666, 0.5717], ["Si", 0.3334, 0.4998, 0.5721], ["Si", 0.5002, 0.8336, 0.5729], ["Si", 0.4989, 0.3325, 0.5716], ["Si", 0.6656, 0.667, 0.5726], ["Si", 0.8316, 0.9988, 0.5727], ["Si", 0.6656, 0.1654, 0.5719], ["Si", 0.8335, 0.5002, 0.5718], ["Si", 0.9996, 0.833, 0.5722], ["Si", 0.9993, 0.3328, 0.5724], ["C", 0.1667, 0.5, 0.5577], ["C", 0.3333, 0.8333, 0.5577], ["C", 0.1667, 1.0, 0.5577], ["C", 0.3333, 0.3333, 0.5577], ["C", 0.5, 0.6667, 0.5577], ["C", 0.5, 0.1667, 0.5577], ["C", 0.6667, 0.5, 0.5577], ["C", 0.8333, 0.8333, 0.5577], ["C", 0.6667, 1.0, 0.5577], ["C", 0.8333, 0.3333, 0.5577], ["C", 0.0, 0.6667, 0.5577], ["C", 0.0, 0.1667, 0.5577], ["Si", 0.1667, 0.5, 0.5141], ["Si", 0.3333, 0.8333, 0.5141], ["Si", 0.1667, 1.0, 0.5141], ["Si", 0.3333, 0.3333, 0.5141], ["Si", 0.5, 0.6667, 0.5141], ["Si", 0.5, 0.1667, 0.5141], ["Si", 0.6667, 0.5, 0.5141], ["Si", 0.8333, 0.8333, 0.5141], ["Si", 0.6667, 1.0, 0.5141], ["Si", 0.8333, 0.3333, 0.5141], ["Si", 0.0, 0.6667, 0.5141], ["Si", 0.0, 0.1667, 0.5141], ["C", 0.1667, 0.6667, 0.4996], ["C", 0.3333, 0.0, 0.4996], ["C", 0.1667, 0.1667, 0.4996], ["C", 0.3333, 0.5, 0.4996], ["C", 0.5, 0.8333, 0.4996], ["C", 0.5, 0.3333, 0.4996], ["C", 0.6667, 0.6667, 0.4996], ["C", 0.8333, 0.0, 0.4996], ["C", 0.6667, 0.1667, 0.4996], ["C", 0.8333, 0.5, 0.4996], ["C", 0.0, 0.8333, 0.4996], ["C", 0.0, 0.3333, 0.4996], ["Si", 0.1667, 0.6667, 0.4563], ["Si", 0.3333, 0.0, 0.4563], ["Si", 0.1667, 0.1667, 0.4563], ["Si", 0.3333, 0.5, 0.4563], ["Si", 0.5, 0.8333, 0.4563], ["Si", 0.5, 0.3333, 0.4563], ["Si", 0.6667, 0.6667, 0.4563], ["Si", 0.8333, 0.0, 0.4563], ["Si", 0.6667, 0.1667, 0.4563], ["Si", 0.8333, 0.5, 0.4563], ["Si", 0.0, 0.8333, 0.4563], ["Si", 0.0, 0.3333, 0.4563], ["C", 1.0, 0.5, 0.4419], ["C", 0.1667, 0.8333, 0.4419], ["C", 0.0, 0.0, 0.4419], ["C", 0.1667, 0.3333, 0.4419], ["C", 0.3333, 0.6667, 0.4419], ["C", 0.3333, 0.1667, 0.4419], ["C", 0.5, 0.5, 0.4419], ["C", 0.6667, 0.8333, 0.4419], ["C", 0.5, 1.0, 0.4419], ["C", 0.6667, 0.3333, 0.4419], ["C", 0.8333, 0.6667, 0.4419], ["C", 0.8333, 0.1667, 0.4419], ["Si", 1.0, 0.5, 0.3984], ["Si", 0.1667, 0.8333, 0.3984], ["Si", 0.0, 0.0, 0.3984], ["Si", 0.1667, 0.3333, 0.3984], ["Si", 0.3333, 0.6667, 0.3984], ["Si", 0.3333, 0.1667, 0.3984], ["Si", 0.5, 0.5, 0.3984], ["Si", 0.6667, 0.8333, 0.3984], ["Si", 0.5, 1.0, 0.3984], ["Si", 0.6667, 0.3333, 0.3984], ["Si", 0.8333, 0.6667, 0.3984], ["Si", 0.8333, 0.1667, 0.3984], ["C", 0.1667, 0.6667, 0.3839], ["C", 0.3333, 0.0, 0.3839], ["C", 0.1667, 0.1667, 0.3839], ["C", 0.3333, 0.5, 0.3839], ["C", 0.5, 0.8333, 0.3839], ["C", 0.5, 0.3333, 0.3839], ["C", 0.6667, 0.6667, 0.3839], ["C", 0.8333, 0.0, 0.3839], ["C", 0.6667, 0.1667, 0.3839], ["C", 0.8333, 0.5, 0.3839], ["C", 0.0, 0.8333, 0.3839], ["C", 0.0, 0.3333, 0.3839], ["H", 0.1667, 0.6667, 0.3593], ["H", 0.3333, 0.0, 0.3593], ["H", 0.1667, 0.1667, 0.3593], ["H", 0.3333, 0.5, 0.3593], ["H", 0.5, 0.8333, 0.3593], ["H", 0.5, 0.3333, 0.3593], ["H", 0.6667, 0.6667, 0.3593], ["H", 0.8333, 0.0, 0.3593], ["H", 0.6667, 0.1667, 0.3593], ["H", 0.8333, 0.5, 0.3593], ["H", 0.0, 0.8333, 0.3593], ["H", 0.0, 0.3333, 0.3593], ["Si", 0.0039, 0.5006, 0.0006], ["Si", 0.1676, 0.8297, 0.0005], ["Si", 0.0112, 0.0022, 0.0002], ["Si", 0.1762, 0.3332, 0.0003], ["Si", 0.3306, 0.6624, 0.9991], ["Si", 0.3359, 0.164, 0.0019], ["Si", 0.5054, 0.5101, 0.0006], ["Si", 0.6674, 0.8348, 0.9981], ["Si", 0.5086, 0.0073, 0.9991], ["Si", 0.6722, 0.3396, 0.9999], ["Si", 0.8341, 0.6731, 0.0005], ["Si", 0.8415, 0.1712, 0.9983], ["C", 0.1685, 0.6661, 0.0149], ["C", 0.3374, 0.9981, 0.0143], ["C", 0.1719, 0.1671, 0.0156], ["C", 0.3364, 0.502, 0.0151], ["C", 0.5007, 0.8348, 0.0126], ["C", 0.5029, 0.3364, 0.0136], ["C", 0.6702, 0.673, 0.0152], ["C", 0.8387, 0.0019, 0.0122], ["C", 0.6743, 0.1721, 0.0138], ["C", 0.8372, 0.5047, 0.0141], ["C", 0.0041, 0.8345, 0.015], ["C", 0.0061, 0.3341, 0.0138], ["Si", 0.167, 0.6665, 0.058], ["Si", 0.3339, 0.999, 0.0578], ["Si", 0.1673, 0.1667, 0.0583], ["Si", 0.3336, 0.5005, 0.0579], ["Si", 0.4998, 0.8332, 0.057], ["Si", 0.5004, 0.334, 0.0576], ["Si", 0.6672, 0.6683, 0.058], ["Si", 0.8341, 0.0001, 0.0569], ["Si", 0.6682, 0.1676, 0.0575], ["Si", 0.8339, 0.5009, 0.0577], ["Si", 0.0005, 0.8334, 0.058], ["Si", 0.0009, 0.3331, 0.0575], ["C", 0.1667, 0.5, 0.0722], ["C", 0.3333, 0.8333, 0.0722], ["C", 0.1667, 1.0, 0.0722], ["C", 0.3333, 0.3333, 0.0722], ["C", 0.5, 0.6667, 0.0722], ["C", 0.5, 0.1667, 0.0722], ["C", 0.6667, 0.5, 0.0722], ["C", 0.8333, 0.8333, 0.0722], ["C", 0.6667, 1.0, 0.0722], ["C", 0.8333, 0.3333, 0.0722], ["C", 0.0, 0.6667, 0.0722], ["C", 0.0, 0.1667, 0.0722], ["Si", 0.1667, 0.5, 0.1157], ["Si", 0.3333, 0.8333, 0.1157], ["Si", 0.1667, 1.0, 0.1157], ["Si", 0.3333, 0.3333, 0.1157], ["Si", 0.5, 0.6667, 0.1157], ["Si", 0.5, 0.1667, 0.1157], ["Si", 0.6667, 0.5, 0.1157], ["Si", 0.8333, 0.8333, 0.1157], ["Si", 0.6667, 1.0, 0.1157], ["Si", 0.8333, 0.3333, 0.1157], ["Si", 0.0, 0.6667, 0.1157], ["Si", 0.0, 0.1667, 0.1157], ["C", 0.1667, 0.6667, 0.1302], ["C", 0.3333, 0.0, 0.1302], ["C", 0.1667, 0.1667, 0.1302], ["C", 0.3333, 0.5, 0.1302], ["C", 0.5, 0.8333, 0.1302], ["C", 0.5, 0.3333, 0.1302], ["C", 0.6667, 0.6667, 0.1302], ["C", 0.8333, 0.0, 0.1302], ["C", 0.6667, 0.1667, 0.1302], ["C", 0.8333, 0.5, 0.1302], ["C", 0.0, 0.8333, 0.1302], ["C", 0.0, 0.3333, 0.1302], ["Si", 0.1667, 0.6667, 0.1736], ["Si", 0.3333, 0.0, 0.1736], ["Si", 0.1667, 0.1667, 0.1736], ["Si", 0.3333, 0.5, 0.1736], ["Si", 0.5, 0.8333, 0.1736], ["Si", 0.5, 0.3333, 0.1736], ["Si", 0.6667, 0.6667, 0.1736], ["Si", 0.8333, 0.0, 0.1736], ["Si", 0.6667, 0.1667, 0.1736], ["Si", 0.8333, 0.5, 0.1736], ["Si", 0.0, 0.8333, 0.1736], ["Si", 0.0, 0.3333, 0.1736], ["C", 1.0, 0.5, 0.188], ["C", 0.1667, 0.8333, 0.188], ["C", 0.0, 0.0, 0.188], ["C", 0.1667, 0.3333, 0.188], ["C", 0.3333, 0.6667, 0.188], ["C", 0.3333, 0.1667, 0.188], ["C", 0.5, 0.5, 0.188], ["C", 0.6667, 0.8333, 0.188], ["C", 0.5, 1.0, 0.188], ["C", 0.6667, 0.3333, 0.188], ["C", 0.8333, 0.6667, 0.188], ["C", 0.8333, 0.1667, 0.188], ["Si", 1.0, 0.5, 0.2315], ["Si", 0.1667, 0.8333, 0.2315], ["Si", 0.0, 0.0, 0.2315], ["Si", 0.1667, 0.3333, 0.2315], ["Si", 0.3333, 0.6667, 0.2315], ["Si", 0.3333, 0.1667, 0.2315], ["Si", 0.5, 0.5, 0.2315], ["Si", 0.6667, 0.8333, 0.2315], ["Si", 0.5, 1.0, 0.2315], ["Si", 0.6667, 0.3333, 0.2315], ["Si", 0.8333, 0.6667, 0.2315], ["Si", 0.8333, 0.1667, 0.2315], ["C", 0.1667, 0.6667, 0.246], ["C", 0.3333, 0.0, 0.246], ["C", 0.1667, 0.1667, 0.246], ["C", 0.3333, 0.5, 0.246], ["C", 0.5, 0.8333, 0.246], ["C", 0.5, 0.3333, 0.246], ["C", 0.6667, 0.6667, 0.246], ["C", 0.8333, 0.0, 0.246], ["C", 0.6667, 0.1667, 0.246], ["C", 0.8333, 0.5, 0.246], ["C", 0.0, 0.8333, 0.246], ["C", 0.0, 0.3333, 0.246], ["H", 0.1667, 0.6667, 0.2706], ["H", 0.3333, 0.0, 0.2706], ["H", 0.1667, 0.1667, 0.2706], ["H", 0.3333, 0.5, 0.2706], ["H", 0.5, 0.8333, 0.2706], ["H", 0.5, 0.3333, 0.2706], ["H", 0.6667, 0.6667, 0.2706], ["H", 0.8333, 0.0, 0.2706], ["H", 0.6667, 0.1667, 0.2706], ["H", 0.8333, 0.5, 0.2706], ["H", 0.0, 0.8333, 0.2706], ["H", 0.0, 0.3333, 0.2706], ["La", 0.577, 0.6268, 0.8745], ["O", 0.9617, 0.1344, 0.719], ["O", 0.0813, 0.2133, 0.7882], ["O", 0.1085, 0.5709, 0.8852], ["La", 0.4271, 0.605, 0.7028], ["O", 0.337, 0.9419, 0.9091], ["Hf", 0.6916, 0.2042, 0.9317], ["O", 0.2258, 0.4444, 0.8397], ["O", 0.8476, 0.1779, 0.9596], ["Hf", 0.5645, 0.4078, 0.8134], ["O", 0.3294, 0.4332, 0.8978], ["O", 0.316, 0.1625, 0.6665], ["O", 0.3359, 0.3058, 0.7203], ["O", 0.9254, 0.6607, 0.725], ["O", 0.6879, 0.0539, 0.7683], ["O", 0.61, 0.61, 0.8254], ["La", 0.634, 0.8233, 0.7996], ["Hf", 0.839, 0.5122, 0.6925], ["O", 0.5083, 0.7111, 0.7548], ["Hf", 0.0324, 0.9986, 0.8031], ["O", 0.8304, 0.6873, 0.9631], ["O", 0.6768, 0.3464, 0.9618], ["O", 0.8541, 0.0124, 0.8197], ["O", 0.4094, 0.8276, 0.7181], ["Hf", 0.7143, 0.2252, 0.8031], ["O", 0.4447, 0.1184, 0.7217], ["O", 0.3778, 0.7641, 0.8085], ["O", 0.4372, 0.7325, 0.8742], ["Hf", 0.3758, 0.1914, 0.7611], ["La", 0.9372, 0.6205, 0.9301], ["O", 0.2036, 0.8119, 0.7489], ["O", 0.1109, 0.0457, 0.847], ["O", 0.5154, 0.5311, 0.9638], ["O", 0.4142, 0.3071, 0.8484], ["O", 0.1443, 0.0014, 0.7169], ["O", 0.0495, 0.5567, 0.8246], ["Hf", 0.8938, 0.4467, 0.8617], ["Hf", 0.2547, 0.6692, 0.8502], ["O", 0.807, 0.1551, 0.6676], ["Hf", 0.0282, 0.8287, 0.8605], ["O", 0.5588, 0.2374, 0.9057], ["Hf", 0.4966, 0.3025, 0.6938], ["La", 0.4478, 0.0971, 0.8637], ["O", 0.7511, 0.4433, 0.7921], ["O", 0.8788, 0.9242, 0.7648], ["O", 0.7728, 0.8692, 0.8762], ["La", 0.9701, 0.6283, 0.777], ["O", 0.0374, 0.0054, 0.9626], ["Hf", 0.0894, 0.3969, 0.8042], ["Hf", 0.8092, 0.0735, 0.8608], ["O", 0.1611, 0.8278, 0.6685], ["La", 0.6432, 0.0288, 0.7028], ["O", 0.1922, 0.3253, 0.9631], ["Hf", 0.9006, 0.1279, 0.7615], ["Hf", 0.3341, 0.7389, 0.7635], ["La", 0.8617, 0.9697, 0.9289], ["O", 0.6627, 0.8432, 0.96], ["Hf", 0.2775, 0.9134, 0.7065], ["O", 0.3137, 0.6486, 0.9616], ["O", 0.3326, 0.1456, 0.964], ["O", 0.3238, 0.6557, 0.6669], ["O", 0.1736, 0.3338, 0.6672], ["O", 0.9839, 0.4924, 0.6681], ["O", 0.6569, 0.8266, 0.6724], ["O", 0.0044, 0.0099, 0.6667], ["O", 0.4749, 0.0052, 0.6679], ["O", 0.9026, 0.315, 0.776], ["La", 0.1063, 0.4059, 0.9262], ["O", 0.511, 0.1856, 0.7935], ["O", 0.1731, 0.5406, 0.7684], ["O", 0.0235, 0.8636, 0.9071], ["O", 0.0065, 0.1914, 0.8862], ["O", 0.8578, 0.3655, 0.9052], ["O", 0.6898, 0.0492, 0.9026], ["O", 0.8255, 0.6606, 0.6676], ["O", 0.6843, 0.3295, 0.8441], ["La", 0.4451, 0.347, 0.9334], ["O", 0.9038, 0.2816, 0.836], ["O", 0.6638, 0.4113, 0.7206], ["O", 0.667, 0.3368, 0.6653], ["O", 0.9618, 0.7919, 0.8152], ["O", 0.6346, 0.055, 0.836], ["O", 0.5307, 0.0299, 0.9612], ["O", 0.2547, 0.1523, 0.9017], ["O", 0.0054, 0.4976, 0.963], ["Hf", 0.2208, 0.2655, 0.8682], ["O", 0.4999, 0.4776, 0.6682], ["O", 0.2112, 0.0461, 0.7821], ["La", 0.4513, 0.8242, 0.9282], ["La", 0.8945, 0.85, 0.7095], ["O", 0.1604, 0.821, 0.9624], ["O", 0.8682, 0.619, 0.8725], ["Hf", 0.207, 0.9886, 0.9325], ["Hf", 0.1474, 0.1772, 0.6955], ["O", 0.4313, 0.3776, 0.78], ["O", 0.2133, 0.8366, 0.8532]]}, "definitions": "The barrier for holes is the channel's valence edge less the insulator's, and that for electrons is the insulator's conduction edge less the channel's. By our own rule, the glass's valence edge passes over one filled level for every 20 anions, which in oxides usually puts it 0.2 to 0.7 eV under the highest, and with nitrogen can put it further. Its conduction edge passes over up to as many empty levels that are spread over fewer than ten atoms.", "run_times": ["r²SCAN and HSE06 on the channel's crystal (8 atoms): 8 s on 16 vCPUs (Intel Xeon).", "melt, quench and vibrations of the glass with PET-MAD, 6 runs (98 atoms): 1,473 to 1,861 s each on 4 vCPUs (AMD EPYC).", "r²SCAN relaxation of the glass in the DFT code, 6 runs (98 atoms): 194 to 507 s each on 16 vCPUs (AMD EPYC, Intel Xeon).", "levels of the glass in the DFT code, once with HSE06 and twice with dielectric-dependent PBE0, 6 runs (98 atoms): 481 to 1,260 s each on 16 vCPUs (AMD EPYC, Intel Xeon).", "melt and quench of the insulator on the channel with PET-MAD, 10 runs (264 atoms): 728 to 1,392 s each on 16 vCPUs (AMD EPYC, Intel Xeon).", "r²SCAN relaxation of the stack in the DFT code, 10 runs (360 atoms): 222 to 858 s each on 16 vCPUs (AMD EPYC, Intel Xeon)."]}